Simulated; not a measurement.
{"formula": "LaPtSn", "space_group": "Pnma", "property": "phonon spectrum", "method": {"name": "harmonic phonons by finite displacements in r²SCAN", "program": "The DFT code for the forces and phonopy 4.13 for the interpolation, with our own scripts for the force constants and sums", "known_error": "In our tests on crystals that r²SCAN makes metals without moments, the entropy at 298 K was typically 2% from the measured one and at worst 13% too low (13 crystals), the highest optical frequency at Γ, without any longitudinal shift, typically 4% and at worst 14% (14), and the zone's boundary wasn't tested."}, "notes": ["The force constants are from frozen waves at 9 distinct wavevectors, on a superlattice that is at least 17 Å across.", "The electrons are smeared by 0.15 eV, which weakens any anomaly that comes from the Fermi surface.", "The sums over the modes are given whether or not the crystal survives to each temperature, and leave out anharmonicity, thermal expansion and the electrons' part.", "The k-points can move a metal's low modes far: in our tests a denser mesh raised one by half in one metal, and made a large imaginary one real in another.", "An instability that the Fermi surface causes between the calculated wavevectors could be missed, as could a weak one to a uniform strain.", "The Debye temperature is that of a Debye spectrum with the same mean frequency, and can lie far from the usual one, which rests on the sound waves.", "The dispersion's lines are in the reciprocal axes of the conventional cell, and run from Γ up to the wave that doubles the primitive cell. A point with * is interpolated, which is least sure for the lowest branches, and can make a real mode imaginary.", "Wavevectors q are in the reciprocal axes of the conventional cell.", "The values leave out spin–orbit coupling.", "The remaining notes are on the crystal's structure and ground state.", "A real form can lie above another if it is made at high pressure or temperature. DFT can also misrank two forms, as r²SCAN puts rutile above anatase, and hcp Co above bcc."], "values": {"has_imaginary_modes": false, "highest_frequency_cm-1": 176, "optical_frequencies_at_gamma_cm-1": [56, 61, 61, 61, 61, 65, 65, 68, 78, 79, 80, 81, 86, 92, 92, 93, 95, 95, 100, 101, 111, 123, 126, 136, 140, 150, 154, 157, 159, 160, 163, 167, 174], "frequencies_at_zone_boundary_cm-1": {"q = (0, 0, 1/2)": [38, 38, 39, 39, 60, 60, 64, 64, 66, 66, 72, 72, 76, 76, 81, 81, 88, 88, 96, 96, 103, 103, 104, 104, 125, 125, 133, 133, 154, 154, 159, 159, 163, 163, 168, 168], "q = (1/2, 0, 0)": [39, 39, 40, 40, 57, 57, 63, 63, 63, 63, 72, 72, 84, 84, 91, 91, 92, 92, 94, 94, 99, 99, 99, 99, 121, 121, 139, 139, 153, 153, 160, 160, 161, 161, 168, 168], "q = (0, 1/2, 1/2)": [44, 44, 51, 51, 57, 57, 62, 62, 65, 65, 71, 71, 80, 80, 80, 80, 91, 91, 98, 98, 98, 98, 105, 105, 113, 113, 133, 133, 154, 154, 157, 157, 164, 164, 176, 176], "q = (1/2, 0, 1/2)": [45, 45, 48, 48, 48, 48, 57, 57, 66, 66, 71, 71, 84, 84, 87, 87, 93, 93, 100, 100, 103, 103, 103, 103, 113, 113, 133, 133, 156, 156, 160, 160, 162, 162, 166, 166], "q = (0, 1/2, 0)": [48, 48, 50, 50, 52, 52, 64, 64, 69, 69, 72, 72, 76, 76, 82, 82, 91, 91, 95, 95, 103, 103, 105, 105, 118, 118, 125, 125, 154, 154, 164, 164, 164, 164, 175, 175], "q = (1/2, 1/2, 0)": [53, 53, 53, 53, 58, 58, 58, 58, 66, 66, 66, 66, 88, 88, 88, 88, 95, 95, 95, 95, 98, 98, 98, 98, 120, 120, 120, 120, 160, 160, 160, 160, 169, 169, 169, 169], "q = (1/2, 1/2, 1/2)": [54, 54, 54, 54, 62, 62, 62, 62, 64, 64, 64, 64, 85, 85, 85, 85, 88, 88, 88, 88, 98, 98, 98, 98, 128, 128, 128, 128, 159, 159, 159, 159, 168, 168, 168, 168]}, "dispersion_cm-1": {"(ζ, 0, 0)": {"ζ = 0": [0, 0, 0, 56, 61, 61, 61, 61, 65, 65, 68, 78, 79, 80, 81, 86, 92, 92, 93, 95, 95, 100, 101, 111, 123, 126, 136, 140, 150, 153, 157, 159, 160, 163, 167, 174], "ζ = 1/4*": [20, 21, 37, 53, 56, 59, 61, 61, 64, 65, 71, 74, 78, 83, 85, 88, 92, 92, 93, 96, 97, 100, 100, 113, 116, 125, 138, 140, 151, 156, 156, 159, 162, 163, 165, 172], "ζ = 1/2": [39, 39, 40, 40, 57, 57, 63, 63, 63, 63, 72, 72, 84, 84, 91, 91, 92, 92, 94, 94, 99, 99, 99, 99, 121, 121, 139, 139, 153, 153, 160, 160, 161, 161, 168, 168]}, "(0, ζ, 0)": {"ζ = 0": [0, 0, 0, 56, 61, 61, 61, 61, 65, 65, 68, 78, 79, 80, 81, 86, 92, 92, 93, 95, 95, 100, 101, 111, 123, 126, 136, 140, 150, 153, 157, 159, 160, 163, 167, 174], "ζ = 1/4*": [35, 37, 53, 54, 57, 57, 61, 67, 70, 70, 71, 73, 74, 77, 82, 83, 84, 89, 91, 94, 95, 98, 107, 109, 122, 124, 125, 132, 151, 158, 159, 162, 163, 168, 169, 170], "ζ = 1/2": [48, 48, 50, 50, 52, 52, 64, 64, 69, 69, 72, 72, 76, 76, 82, 82, 91, 91, 95, 95, 103, 103, 105, 105, 118, 118, 125, 125, 154, 154, 164, 164, 164, 164, 175, 175]}, "(0, 0, ζ)": {"ζ = 0": [0, 0, 0, 56, 61, 61, 61, 61, 65, 65, 68, 78, 79, 80, 81, 86, 92, 92, 93, 95, 95, 100, 101, 111, 123, 126, 136, 140, 150, 153, 157, 159, 160, 163, 167, 174], "ζ = 1/4*": [19, 21, 36, 52, 53, 62, 62, 63, 65, 67, 68, 69, 77, 81, 82, 88, 88, 91, 93, 95, 99, 101, 103, 108, 122, 128, 131, 139, 153, 153, 159, 159, 159, 165, 167, 172], "ζ = 1/2": [38, 38, 39, 39, 60, 60, 64, 64, 66, 66, 72, 72, 76, 76, 81, 81, 88, 88, 96, 96, 103, 103, 104, 104, 125, 125, 133, 133, 154, 154, 159, 159, 163, 163, 168, 168]}}, "density_of_states": {"bin_width_cm-1": 10, "percent_of_modes": [0, 0, 1, 2, 5, 9, 12, 9, 10, 12, 7, 3, 4, 4, 0, 9, 11, 3]}, "mean_frequency_cm-1": 100, "mean_frequency_by_element_cm-1": {"La": 97, "Pt": 77, "Sn": 126}, "debye_temperature_of_the_mean_frequency_K": 192, "widest_gap_cm-1": 10, "branch_groups": [{"branches": 28, "range_cm-1": [0, 140], "kinetic_energy_percent": {"Pt": 40, "La": 38, "Sn": 22}}, {"branches": 8, "range_cm-1": [150, 176], "kinetic_energy_percent": {"Sn": 74, "La": 17}}], "zero_point_energy_meV_per_atom": 18.6, "vibrational_free_energy_meV_per_atom": {"50 K": 17, "100 K": 10, "200 K": -20, "298 K": -62, "600 K": -235, "1000 K": -524}, "vibrational_entropy_J_per_K_mol_atoms": {"50 K": 8.2, "100 K": 20.4, "200 K": 36.0, "298 K": 45.6, "600 K": 62.8, "1000 K": 75.5}, "isochoric_heat_capacity_J_per_K_mol_atoms": {"50 K": 13.6, "100 K": 20.7, "200 K": 23.8, "298 K": 24.4, "600 K": 24.8, "1000 K": 24.9}, "isochoric_specific_heat_at_298_K_J_per_g_K": 0.162, "mean_on_site_force_constant_N_per_m": {"La": 85, "Pt": 78, "Sn": 124}, "rms_displacement_along_one_axis_at_298_K_Å": {"La": 0.094, "Pt": 0.096, "Sn": 0.087}, "rms_displacement_along_one_axis_at_0_K_Å": {"La": 0.038, "Pt": 0.036, "Sn": 0.037}, "rms_displacement_by_axis_at_298_K_Å": {"La": {"a": 0.089, "b": 0.099, "c": 0.094}, "Pt": {"a": 0.107, "b": 0.089, "c": 0.092}, "Sn": {"a": 0.096, "b": 0.082, "c": 0.084}}}, "structure": {"cell": {"a": 7.624, "b": 4.694, "c": 8.106}, "sites": [["La", "4c", 0.0154, 0.25, 0.1954], ["Pt", "4c", 0.2921, 0.25, 0.9092], ["Sn", "4c", 0.1749, 0.25, 0.5835]], "relaxed_in": "r²SCAN", "starting_structure": "a calculated one from the Materials Project"}, "ground_state": {"method": "r²SCAN", "program": "dft", "energy_above_hull_meV_per_atom": 14, "magnetic_order": "none"}, "notes_on_the_results": {"notes": ["The zone's boundary is listed only where a wave doubles the cell. The softest mode there has 52% of its kinetic energy on Pt, 25% on La and 23% on Sn, and moves the atoms mostly along a. Pt moves furthest.", "The remaining notes are on the crystal's structure and ground state.", "The crystal lies 14 meV per atom above another structure of this formula, one from the Materials Project in space group P-62m."]}, "run_times": {"this_property": ["r²SCAN single point, 69 runs: from 13 s (12 atoms, 432 k-points) to 10 min (48 atoms, 108 k-points) on 16 vCPUs, summing to 3.4 h.", "phonopy, phonon spectrum and thermal properties from given force constants (12 atoms): 2 s on 4 vCPUs (AMD EPYC).", "phonopy, phonon density of states from given force constants (12 atoms): 2 s on 4 vCPUs (AMD EPYC).", "phonopy, phonon dispersion from given force constants (12 atoms): 2 s on 4 vCPUs (AMD EPYC).", "Together these used 55 vCPU-hours."]}}